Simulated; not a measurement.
{"formula": "Dy3FeGaS7", "space_group": "P6_3", "property": "lattice thermal conductivity", "of": {"temperature_K": 600}, "method": {"name": "the phonons' Boltzmann equation with three-phonon, four-phonon and isotope scattering but none by spins, and wave-like tunnelling between branches, on forces from r²SCAN", "program": "Our DFT code, phono3py 4.13 and FourPhonon 1.3, with our own scripts for the force constants", "known_error": "In our tests near 300 K, some in PBEsol, crystals that were too anharmonic for this method or had imaginary modes came out at 0.3 to 4 times the measured value."}, "notes": ["The forces are those of the antiferromagnetic state that was calculated, at 0 K. Heat that the spins carry is left out, and so is their scattering of phonons. That scattering would lower the lattice's part, above all where the spins are disordered. In our test at 300 K, MnF₂, MnO and MnTe, and NiO and Fe₂O₃ with a U, came out at 0.7 to 1.4 times their measured conductivities, but Cr₂O₃ at 3.4 times.", "Wavevectors q are in the reciprocal axes of the conventional cell.", "Our tests of these vibrations against measurement had no crystal with a partly filled 4f shell in the core.", "The remaining notes are on the crystal's structure and ground state.", "Dy is calculated as trivalent, with its 4f electrons held in the core, so their moment and levels are left out. Its PAW file is pslibrary's, regenerated with an added f projector that was set by agreement with VASP.", "r²SCAN can choose the wrong magnetic order, or give one to a crystal that really has none."], "caution": "Some of these results are doubtful; see the notes after them.", "values": {"conductivity_W_per_m_K": null}, "structure": {"cell": {"a": 9.6, "c": 6.138}, "sites": [["Dy", "6c", 0.1547, 0.3774, 0], ["Fe", "2a", 0, 0, 0.1722], ["Ga", "2b", "1/3", "2/3", 0.5747], ["S", "2b", "1/3", "2/3", 0.2091], ["S", "6c", 0.0887, 0.5684, 0.7328], ["S", "6c", 0.1031, 0.2383, 0.4124]], "relaxed_in": "r²SCAN", "starting_structure": "a measured one from the Crystallography Open Database"}, "ground_state": {"method": "r²SCAN", "program": "our DFT code", "energy_above_hull_meV_per_atom": 15, "magnetic_order_without_4f_moments": "antiferromagnetic", "kind_of_order_is_decided_in_this_method": false}, "notes_on_the_results": {"notes": ["The conductivity isn't settled, since at 600 K the calculated widths of its phonons are on average 20.9% of their frequencies, counting none as over 100%, and we trust this perturbation theory only up to 8%. Without four-phonon scattering, whose calculated rates are unsure once they are so high, the mean width would be 12.2%. The fitted force constants give no imaginary phonon.", "The solution itself came to 0.44 W/(m K), as a mean over directions. That and the figures below may be far off, and count as no values. In our tests, crystals that were too anharmonic mostly came out at 0.4 to 0.9 times their measured conductivities, but CuI at 4 times. The force constants were fitted to the forces in 58 randomly displaced supercells, with Born charges found by perturbation theory in our DFT code with PBEsol+U, on the crystal as relaxed in that, with a U of 3.5 eV on Fe.", "By direction, the solution came to 0.39 W/(m K) in the plane of a and b, and 0.53 along c.", "The heat capacity is 1.98 MJ/(m³ K). In displacements as large as classical thermal motion's, the cubic forces are 26% of the harmonic ones. The strongest bonds set that figure, which says little of a loosely held atom. Over all the modes, most of which carry little heat, the phonons' widths are on average 20.9% of their frequencies, and would be 12.2% without four-phonon scattering. Four-phonon collisions make 40% of the scattering of those that carry the heat.", "Half of the heat is carried by phonons below 31 cm⁻¹, and nine tenths below 161, in a spectrum that reaches 398 and whose widest gap runs from 302 to 355. Half is carried by free paths of over 2.9 nm, in modes that hold 0.37% of the heat capacity. Half is carried by phonons that are faster than 2.2 km/s, and half by those that live longer than 1.4 ps. These medians follow whichever modes still carry the heat, so more scattering can raise them.", "By frequency, in steps of 25 cm⁻¹ from zero, the shares of the heat are 25, 46, 11, 2, 2, 3, 3, 2 and 2%, with 5% above 225. By branch, counted from the lowest at each wavevector, the first 6 carry 14, 27, 29, 2, 3 and 2%, and the other 66 together 24%.", "These are the 8 modes with the largest shares of the heat on this mesh of 225 wavevectors, each with its number of equivalent wavevectors, its frequency, speed and lifetime, and their joint share: branch 3 at q = (0, 0, 1/9), ×2, 27 cm⁻¹, 4.4 km/s, 9.1 ps, 15.8%; branch 2 at q = (1/5, 0, 0), ×6, 20 cm⁻¹, 2.2 km/s, 4.0 ps, 7.1%; branch 3 at q = (1/5, 0, 0), ×6, 30 cm⁻¹, 3.2 km/s, 1.9 ps, 6.8%; branch 3 at q = (1/5, 0, 1/9), ×12, 40 cm⁻¹, 3.2 km/s, 0.92 ps, 5.5%; branch 1 at q = (0, 0, 1/9), ×2, 16 cm⁻¹, 2.6 km/s, 7.5 ps, 4.5%; branch 2 at q = (0, 0, 1/9), ×2, 16 cm⁻¹, 2.5 km/s, 8.2 ps, 4.5%; branch 1 at q = (1/5, 0, 1/9), ×12, 20 cm⁻¹, 2.2 km/s, 1.5 ps, 4.3%; branch 2 at q = (1/5, 0, 1/9), ×12, 22 cm⁻¹, 1.8 km/s, 1.4 ps, 2.5%. The modes nearest Γ also stand for the longer waves that the mesh misses, so their shares, and those of the lowest frequencies, depend on the mesh. The four-phonon rates are sampled at random, so the lifetime and share of a mode that is scattered mostly that way can be far off.", "It would be 26% higher without four-phonon scattering, the same with one isotope of each element, and the same by relaxation times, which treat every collision as resisting the flow. Tunnelling between modes gives 72% of it, or 0.31 W/(m K), which is left out of the shares of the heat above. Our own correction for the longest sound waves, which phono3py's mesh samples poorly, gives 5% of the conductivity. In grains of 100 nm, whose walls scatter every phonon, it is 0.43 W/(m K), or 98% as much. That includes 0.31 W/(m K) of tunnelling, which was calculated again with the walls' scattering added to the modes' widths. Of the heat in those grains, tunnelling aside, half is carried below 33 cm⁻¹ and nine tenths below 168, and the lowest three branches carry 67%. With tunnelling, the conductivity within such a grain is 0.39 W/(m K) along a, 0.39 along b and 0.50 along c. Tunnelling isn't calculated again for the mean values without four-phonon scattering and with one isotope of each element, but is held at 0.31 W/(m K).", "By the fitted force constants, the lowest optical mode at Γ is 45 cm⁻¹, moving the atoms mostly perpendicular to c, with 89% of its kinetic energy on Dy and 11% on S; and the lowest mode of the waves that double the cell, at M, is 29 cm⁻¹, moving the atoms mostly perpendicular to c, with 74% of its kinetic energy on Dy and 17% on S. Under 40 cm⁻¹ the fit can be off by tens of cm⁻¹, and can hide a weak instability. A mode can be low because its atoms are heavy, so these shares needn't show which atom is held most loosely.", "At 600 K its phonons are strongly damped. Heat then also shifts their frequencies, which is left out, and can change the value by a third or more. The 4f levels of Dy, which scatter phonons and hold heat in a real crystal, are left out.", "A separate calculation of its harmonic spectrum, by frozen waves, found no imaginary mode at its own wavevectors.", "The remaining notes are on the crystal's structure and ground state.", "The magnetic order is undecided, since the states that were compared may fill their orbitals differently.", "A distortion to a lower symmetry strains the crystal by up to 0.5% and shifts atoms by up to 0.04 Å, which is averaged out in the structure that is given.", "Without a U, the gap in r²SCAN of a compound with moments on an open d shell can be several times too narrow."]}, "run_times": {"this_property": ["Drawing of randomly displaced supercells: 2 s on 4 vCPUs (AMD EPYC).", "Our DFT code, r²SCAN single point, 62 runs (spin-polarised): from 33 s (72 atoms, 3 k-points) to 8.1 min (120 atoms, 12 k-points) on 16 vCPUs, summing to 2.2 h.", "Our DFT code, PBEsol+U single point, 2 runs (24 atoms, 24 k-points, spin-polarised): 27 to 44 s each on 16 vCPUs (AMD EPYC).", "Our DFT code, PBEsol+U single point, 2 runs (24 atoms, 12 k-points, spin-polarised, light settings): 34 to 39 s each on 4 vCPUs (Intel Xeon).", "Our DFT code, PBEsol+U search for the lowest filling of the orbitals, 2 runs (24 atoms, 9 k-points, spin-polarised, light settings): 45 to 64 s each on 4 vCPUs (Intel Xeon).", "Our DFT code, PBEsol+U relaxation, 2 runs (24 atoms, spin-polarised): 5.5 min (90 k-points, 2 steps) and 8.0 min (24 k-points, 14 steps) on 16 vCPUs (AMD EPYC).", "Our DFT code, PBEsol+U single point with band energies, 6 runs (24 atoms, 90 k-points, spin-polarised): from 72 s (bands at 7 k-points) to 2.9 min (bands at 90 k-points) on 16 vCPUs (AMD EPYC), summing to 12 min.", "Our DFT code, PBEsol+U DFPT permittivity and Born charges with their ground state (24 atoms, 36 k-points, 288-point k-mesh for the field's response in a reduced basis, spin-polarised): 9.8 min on 32 vCPUs (Intel Xeon).", "phono3py and FourPhonon, phonon Boltzmann transport with three-phonon scattering and randomly sampled four-phonon processes, after a fit of force constants to given forces (24 atoms, 225 three-phonon q-points): 3.4 min on 16 vCPUs (AMD EPYC).", "Together these used 48 vCPU-hours."]}}